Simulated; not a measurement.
{"formula": "Cd5ZnO6", "space_group": "C2/m", "property": "relaxed structure and formation energy", "method": {"name": "r²SCAN", "program": "dft", "known_error": "On oxides and halides in our tests, it missed measured formation enthalpies by 0.07 eV per atom and volumes by 1% on average. Its competing phases and elements may have used one too. Put on one zero, their energies agreed within 0.13 meV per atom in nine of ten, but about one magnetic run in fifty ended in another state."}, "notes": ["A learned potential took the relaxation's first steps, and DFT finished it. No distortion of lower symmetry was looked for, except any that an order of spins or orbitals brings, so the crystal may be unstable against one.", "The hull is built from a list of measured and predicted phases of these elements, in the same method. Most of those were relaxed by a learned potential and then loosely by DFT, which in a few left the potential's cell as it was.", "A label such as Cd1 counts that element's sites, in the structure's order.", "The formation energy is relative to hcp Cd, hcp Zn and O₂ molecules.", "Our list of phases has no other structure of this formula, so none was compared.", "The gap of an oxide of Zn, Cd, In or tetravalent Sn in r²SCAN is often half the real one."], "caution": "Some of these results are doubtful; see the notes after them.", "structure": {"cell": {"a": 5.679, "b": 9.861, "c": 5.672, "beta": 109.41}, "sites": [["Cd", "2a", 0, 0, 0], ["Cd", "4g", 0, 0.334, 0], ["Cd", "4h", 0, 0.1668, 0.5], ["Zn", "2d", 0, 0.5, 0.5], ["O", "4i", 0.2675, 0, 0.7306], ["O", "8j", 0.2413, 0.3411, 0.7446]], "relaxed_in": "r²SCAN", "before_relaxation": {"source": "a calculated one from the Alexandria database", "space_group": "C2/m", "cell": {"a": 5.772, "b": 10.027, "c": 5.766, "beta": 109.4}, "sites": [["Cd", "2a", 0, 0, 0], ["Cd", "4g", 0, 0.3342, 0], ["Cd", "4h", 0, 0.1668, 0.5], ["Zn", "2d", 0, 0.5, 0.5], ["O", "4i", 0.2685, 0, 0.7288], ["O", "8j", 0.242, 0.341, 0.7452]]}}, "values": {"formation_energy_eV_per_atom": -1.276, "energy_above_hull_meV_per_atom": 43, "cohesive_energy_eV_per_atom": 3.27, "band_gap_eV": 0.2, "gap_is_direct": false, "least_direct_gap_eV": 0.23, "density_g_per_cm3": 8.02, "volume_Å3_per_atom": 12.48, "magnetic_order": "none", "dimensions_of_bonding": 3, "is_polar": false, "nearest_neighbours_Å": {"Zn–O": 2.15, "Cd–O": 2.3}, "neighbours": {"Cd1": "6 O (4 at 2.30 and 2 at 2.49 Å) [CdO₆ octahedron, angles 86 to 94°]", "Cd2": "6 O (2 at 2.30, 2 at 2.33 and 2 at 2.41 Å) [CdO₆ octahedron, angles 84 to 94°]", "Cd3": "6 O (2 at 2.32, 2 at 2.33 and 2 at 2.34 Å) [CdO₆ octahedron, angles 84 to 94°]", "Zn": "6 O (2 at 2.15 and 4 at 2.23 Å) [ZnO₆ octahedron]", "O1": "1 Zn at 2.15 Å and 5 Cd (2 at 2.32, 2 at 2.33 and 1 at 2.49 Å)", "O2": "1 Zn at 2.23 Å and 5 Cd at 2.30 to 2.41 Å"}, "shortest_distances_of_other_pairs_Å": {"Cd–Cd": 3.27, "Cd–Zn": 3.27}, "lowest_mixture_of_other_formulas": [{"formula": "CdO", "space_group": "Fm-3m", "share_of_atoms": 0.833, "formation_energy_eV_per_atom": -1.257, "structure_is_from": "the Materials Project"}, {"formula": "ZnO", "space_group": "P6_3mc", "share_of_atoms": 0.167, "formation_energy_eV_per_atom": -1.636, "structure_is_from": "the Materials Project"}], "energy_above_that_mixture_meV_per_atom": 43}, "measured": ["Measured on ZnCd5O6 (alloy, Fm-3m): band gap 1.09 eV (film, ARPES).", "Measured on ZnCd5O6 (alloy, Fm-3m): optical gap 2.88 eV (film, optical absorption)."], "notes_on_the_results": {"notes": ["With a gap as narrow as this crystal's, r²SCAN can put the wrong valley lowest, as it does in Ge.", "Through their 6 O, Cd1 and Cd2 each share edges with 10 Cd and 2 Zn, and corners with 4 Cd (Cd–O–Cd 172 to 176°) and 2 Zn. Through its 6 O, Cd3 shares edges with 9 Cd and 3 Zn, and corners with 6 Cd (Cd–O–Cd 172 to 176°). Through its 6 O, Zn shares edges with 12 Cd, and corners with 6 Cd.", "No moments survive from a start with parallel spins.", "The band gap is indirect, from the zone-boundary point k = (0.5, 0.5, −0.5) to Γ. The least direct gap lies at Γ. Here k is in the reciprocal axes of the conventional cell."]}, "run_times": {"relaxation_and_ground_state": ["The learned potential PET-MAD, first guess at the structure, which DFT may not use (12 atoms): 11 s on 4 vCPUs (AMD EPYC).", "r²SCAN single point, 5 runs (12 atoms): from 7 s (100 k-points, light settings) to 20 s (288 k-points) on 4 vCPUs (AMD EPYC), summing to 58 s.", "r²SCAN relaxation (12 atoms, 5×5×5 k-mesh, 4 steps): 9 s on 16 vCPUs (AMD EPYC).", "r²SCAN single point with band energies (12 atoms, 180 k-points, bands at 223 k-points): 11 s on 16 vCPUs (AMD EPYC).", "r²SCAN single point with band energies, 2 runs (12 atoms, 180 k-points): 12 s (bands at 15 k-points) and 14 s (bands at 37 k-points) on 4 vCPUs (AMD EPYC).", "Together these used 12 vCPU-minutes."]}}